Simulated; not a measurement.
{"formula": "RbTaV2O8", "space_group": "Pnma", "property": "relaxed structure and formation energy", "method": {"name": "r²SCAN", "program": "dft", "known_error": "On oxides and halides in our tests, it missed measured formation enthalpies by 0.07 eV per atom and volumes by 1% on average. Its competing phases and elements may have used any of our builds. Put on one zero, their energies agreed within 0.13 meV per atom in nine of ten, but about one magnetic run in fifty ended in another state."}, "notes": ["The values with spin–orbit coupling rest on a further run, with no atom moved. All the others leave it out.", "The hull is built from a list of measured and predicted phases of these elements, in the same method. Most of those were relaxed by a learned potential and then loosely by DFT, which in a few left the potential's cell as it was.", "In our tests the cohesive energies of 22 transition metals missed by 0.4 eV per atom on average, and a compound carries its elements' errors in proportion.", "A label such as V1 counts that element's sites, in the structure's order.", "The formation energy is relative to bcc Rb, bcc Ta, bcc V and O₂ molecules.", "In a chromate or an alkali metal's vanadate, the gap in r²SCAN can be too wide, as four were by 15 to 23% in our tests."], "structure": {"cell": {"a": 14.904, "b": 5.595, "c": 9.088}, "sites": [["Rb", "4c", 0.1108, 0.25, 0.0562], ["Ta", "4c", 0.16, 0.25, 0.5033], ["V", "4c", 0.3362, 0.25, 0.2476], ["V", "4c", 0.4388, 0.25, 0.816], ["O", "4c", 0.0386, 0.25, 0.5866], ["O", "4c", 0.282, 0.25, 0.4193], ["O", "4c", 0.4427, 0.25, 0.2739], ["O", "4c", 0.4573, 0.25, 0.6405], ["O", "8d", 0.1241, 0.0035, 0.3601], ["O", "8d", 0.1957, 0.0014, 0.6469]], "relaxed_in": "r²SCAN", "before_relaxation": {"source": "a calculated one from the Materials Project", "space_group": "Pnma", "cell": {"a": 15.203, "b": 5.686, "c": 9.209}, "sites": [["Rb", "4c", 0.1138, 0.25, 0.0525], ["Ta", "4c", 0.1588, 0.25, 0.504], ["V", "4c", 0.3379, 0.25, 0.2526], ["V", "4c", 0.4384, 0.25, 0.8194], ["O", "4c", 0.0367, 0.25, 0.579], ["O", "4c", 0.2804, 0.25, 0.4228], ["O", "4c", 0.4439, 0.25, 0.2863], ["O", "4c", 0.4596, 0.25, 0.6435], ["O", "8d", 0.1255, 0.0039, 0.3613], ["O", "8d", 0.1906, 0.0027, 0.6492]]}}, "values": {"formation_energy_eV_per_atom": -2.731, "energy_above_hull_meV_per_atom": 0, "cohesive_energy_eV_per_atom": 6.13, "band_gap_eV": 3.25, "gap_is_direct": true, "least_direct_gap_eV": 3.25, "density_g_per_cm3": 4.35, "volume_Å3_per_atom": 15.79, "magnetic_order": "none", "formation_energy_with_spin_orbit_eV_per_atom": -2.73, "band_gap_with_spin_orbit_eV": 3.24, "least_direct_gap_with_spin_orbit_eV": 3.24, "dimensions_of_bonding": 3, "is_polar": false, "nearest_neighbours_Å": {"V–O": 1.6, "Ta–O": 1.96, "Rb–O": 2.9}, "neighbours": {"Rb": "10 O at 2.90 to 3.45 Å [2 more O at 3.88 Å]", "Ta": "6 O (1 at 1.96, 3 at 1.97 and 2 at 1.98 Å) [TaO₆ octahedron]", "V1 and V2": "4 O at 1.60 to 1.76 Å [VO₄ tetrahedron]", "O1": "1 V at 1.73 Å and 1 Ta at 1.96 Å (V–O–Ta 172°)", "O2": "1 V at 1.76 Å, 1 Ta at 1.97 Å (V–O–Ta 140°) and 2 Rb at 3.45 Å", "O3": "1 V at 1.60 Å and 1 Rb at 2.94 Å", "O4": "1 V at 1.62 Å and 3 Rb (1 at 2.90 and 2 at 3.07 Å)", "O5 and O6": "1 V at 1.74 to 1.75 Å, 1 Ta at 1.97 to 1.98 Å (V–O–Ta 147 to 150°) and 1 Rb at 3.09 to 3.31 Å"}, "shortest_distances_of_other_pairs_Å": {"Ta–V": 3.51, "Rb–V": 3.73}, "lowest_mixture_of_other_formulas": [{"formula": "Rb3V5O14", "space_group": "P31m", "share_of_atoms": 0.55, "formation_energy_eV_per_atom": -2.55, "structure_is_from": "the Materials Project"}, {"formula": "TaVO5", "space_group": "Pnma", "share_of_atoms": 0.292, "formation_energy_eV_per_atom": -2.834, "structure_is_from": "the Materials Project"}, {"formula": "RbTa5O13", "space_group": "Pbcm", "share_of_atoms": 0.158, "formation_energy_eV_per_atom": -3.065, "structure_is_by_analogy": true}], "energy_above_that_mixture_meV_per_atom": -16}, "notes_on_the_results": {"notes": ["DFT reaches this structure both by itself and after a learned potential has taken the relaxation's first steps. No distortion of lower symmetry was looked for, except any that an order of spins or orbitals brings, so the crystal may be unstable against one.", "Through its 6 O, Ta shares corners with 6 V. Through its 4 O, each V shares corners with 3 Ta. That count leaves out Rb.", "Another structure of this formula, one from Alexandria in space group C2/m, lies 1 meV per atom above the crystal, which counts as a tie, and its volume is about 11% larger.", "The relaxed crystal is itself among the listed phases, one from the Materials Project, and the Materials Project or the COD lists a sample in its space group.", "No moments survive from a start with parallel spins.", "The band gap is direct, at a point near k = (0.04, 0.25, 0.08). The valence bands are as high at a point near k = (0, 0.28, 0.28), to within 0.01 eV. Here k is in the reciprocal axes of the conventional cell."]}, "run_times": {"relaxation_and_ground_state": ["The learned potential PET-OMat, first guess at the structure, which DFT may not use (48 atoms): 13 s on 4 vCPUs (AMD EPYC).", "r²SCAN single point, 3 runs (48 atoms): from 16 s to 18 s (both of those: 12 k-points, spin-polarised) on 16 vCPUs (AMD EPYC), summing to 50 s.", "r²SCAN single point (48 atoms, 12 k-points): 24 s on 4 vCPUs (Intel Xeon).", "r²SCAN relaxation, 2 runs (48 atoms, 12 k-points): 18 s (7 steps) and 20 s (8 steps) on 16 vCPUs (AMD EPYC).", "r²SCAN single point with band energies, 3 runs (48 atoms, 12 k-points): from 24 s (bands at 39 k-points) to 27 s (bands at 37 k-points) on 16 vCPUs, summing to 75 s.", "r²SCAN+SOC single point with band energies (48 atoms, 12 k-points, bands at 14 k-points): 53 s on 16 vCPUs (AMD EPYC).", "Together these used 60 vCPU-minutes."]}}